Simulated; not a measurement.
{"formula": "Sn3Sb2As", "space_group": "I4/mmm", "property": "plasma frequency and Fermi velocity", "method": {"name": "r²SCAN+rVV10", "program": "The DFT code and BoltzTraP2 26.3.1", "known_error": "In our tests on 28 metals, its plasma frequencies missed the measured ones by 13% in the median and were mostly too high, most of all in the magnets Fe and FeSn, at 1.7 and 2.6 times the measured."}, "notes": ["BoltzTraP2 interpolated the bands from 918 irreducible k-points. The sums over the Fermi surface are at 300 K, without spin–orbit coupling. The plasma frequency is Drude's, unscreened. All electrons are taken to have one mean free path λ, which isn't calculated. Correlations that make electrons heavier are left out."], "values": {"plasma_frequency_eV": 7.7, "rms_fermi_velocity_1e5_m_per_s": 13.0, "resistivity_times_mean_free_path_1e-16_ohm_m2": 11.4, "lowest_plasma_frequency_eV": 7.62, "highest_plasma_frequency_eV": 7.86, "resistivity_times_mean_free_path_along_best_axis_1e-16_ohm_m2": 11.1, "resistivity_times_mean_free_path_along_worst_axis_1e-16_ohm_m2": 11.8}, "structure": {"cell": {"a": 4.239, "c": 17.926}, "sites": [["Sn", "2a", 0, 0, 0], ["Sn", "4e", 0, 0, 0.3422], ["Sb", "4e", 0, 0, 0.168], ["As", "2b", 0, 0, 0.5]], "relaxed_in": "r²SCAN+rVV10", "starting_structure": "a calculated one from the Alexandria database"}, "ground_state": {"method": "r²SCAN+rVV10", "program": "dft", "energy_above_hull_meV_per_atom": 29, "magnetic_order": "none"}, "notes_on_the_results": {"notes": ["The plasma frequency is 7.62 eV in the ab plane and 7.86 along c, with a root mean square of 7.70. On their own k-mesh, these sums have 0.36 states per eV and atom at the Fermi level.", "The resistivity times λ is 11.1 × 10⁻¹⁶ Ω m² in the ab plane and 11.8 along c, with a harmonic mean of 11.4."]}, "run_times": {"this_property": ["r²SCAN+rVV10 single point with band energies (6 atoms, 243 k-points, bands at 60 k-points): 15 s on 4 vCPUs (AMD EPYC).", "r²SCAN+rVV10 single point with band energies, 6 runs (6 atoms, 243 k-points): from 5 s (bands at 157 k-points) to 14 s (bands at 918 k-points) on 16 vCPUs (AMD EPYC), summing to 50 s.", "BoltzTraP2, band interpolation and Boltzmann transport, 4 runs (6 atoms, 5 bands): from 13 s (60 irreducible k-points) to 19 s (918 irreducible k-points) on 4 vCPUs (AMD EPYC), summing to 61 s.", "Together these used 18 vCPU-minutes."]}}